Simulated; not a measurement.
{"material": "amorphous Dy₀.₉Al₀.₁O₁.₀₉N₀.₂₇ on Si", "family": "amorphous insulators on silicon, germanium and other cubic channels", "design": {"channel": "Si", "host": "Dy", "guest": "Al", "share": 0.1, "nitrogen": 0.2}, "what": "one periodic stack of amorphous Dy₀.₉Al₀.₁O₁.₀₉N₀.₂₇ and Si(001), with two interfaces", "formula": "Al5Dy43N16O64Si88", "method": "A stack is periodic, with two abrupt interfaces on Si(001), and has no native oxide, interlayer, hydrogen or fixed charge. The insulator has just enough extra anions to take the electrons of the faces' cut bonds. The insulator was melted and quenched between the faces by the learned potential PET-MAD, with every mass set to 25 u, under restraints that keep the channel whole, its back bonds free of anions, the anions apart and the film unpolarised. Then r²SCAN relaxed it for up to about eight steps at one k-point, with the channel's inner planes held, and lined up the two sides by the potentials at their atoms. The insulator's edges are medians over 6 cells of the glass alone, which PET-MAD quenched and r²SCAN relaxed. They are from PBE0 with 1/ε∞ of exact exchange, in one snapshot of PET-MAD's zero-point and 300 K vibrations. The channel's edges are HSE06's at r²SCAN's lattice, with the valence edge raised as spin–orbit coupling raises r²SCAN's. The code is our DFT code, but for the channel's lattice and spin–orbit shift and the glass's ε∞, which are VASP's.", "check_against_measurements": {"summary": "This method failed its check, against internal photoemission from one group on 12 channels and photoemission from seven groups on silicon. Between channels, a change in the insulator's conduction edge over the channel's valence edge was 0.68 eV off (root mean square), where 0.5 was allowed and predicting no change gives 0.70. A change of insulator was 0.69 eV off for electrons, against 0.64, and 0.87 for holes, against 0.92. Without silica, both were about twice as far off as predicting no change. Against internal photoemission, the conduction edges of insulators other than silica lay 0.5 eV too low on silicon, on average, and 0.5 eV too high on germanium. Barriers for holes were 0.7 eV too high on average, and Al₂O₃'s and HfO₂'s on silicon 0.9 to 2.3 eV too high. Nine of the alloy channels weren't compared, SiGe among them. The channel's gap, which the barrier for electrons subtracts, is unchecked, as are the density, the permittivity and the bonds.", "properties": {}}, "known_limit": "Where our DFT code holds a lanthanide's 4f shell in the core, it uses pslibrary's PAW files with an added f projector. That projector was set by agreement with VASP, so a repeat in VASP isn't wholly independent.", "caveats": ["The potential feels no long-range field, and it sets where the ions near the interface end up, and so the interface's dipole. Melting eight pairs again in r²SCAN moved their mean barriers by up to 0.7 eV, and the standard errors leave that out.", "A stack has a gap if r²SCAN gives it over 0.3 eV at its one k-point. The others are averaged in, and the mean is unsound if they are the majority.", "The learned potential treated Dy as Y. DFT has Dy with its 4f shell in the core, so the edges leave out any 4f levels.", "By our own rule, a cell is partly crystallised if its cations' strongest Bragg peak is over half a perfect crystal's. Glassy ones have 0.15 to 0.4 of it, and some lie between.", "The hybrid's gaps of these glasses can miss those of real films by about 2 eV either way. Silica's is 9.9 eV against a measured 8.9 (Afanas'ev and Stesmans, 2000)."], "against_photoemission": "This very pair wasn't compared. Nitrogen moves the valence edge, and this design may miss by another amount.", "this_stack": {"electron_barrier_ev": 1.661, "hole_barrier_ev": 1.11, "r2scan_gap_at_one_k_point_ev": 0.027}, "mean_of_all_stacks": {"electron_barrier_ev": 1.395, "hole_barrier_ev": 1.377, "percent_with_a_gap": 50.0}, "partly_crystallised": false, "strongest_bragg_peak_of_the_cations": 0.321, "mean_atom_of_the_channel_faces": {"bonds_to_insulator_anions": 1.875, "bonds_to_insulator_cations": 0.0, "bonds_along_the_face": 0.125, "share_with_under_four_bonds": 0.0}, "largest_force_left_ev_angstrom": 0.092, "quench_ps": 13.8, "structure_from_learned_potential": {"lattice_angstrom": [[10.88, 0.0, 0.0], [0.0, 10.88, 0.0], [0.0, 0.0, 31.858]], "sites_fractional": [["Si", 0.9724, 0.9815, 0.4288], ["Si", 0.2657, 0.2975, 0.435], ["Si", 0.0118, 0.525, 0.4204], ["Si", 0.2349, 0.7163, 0.4245], ["Si", 0.5035, 0.0202, 0.4288], ["Si", 0.7061, 0.2311, 0.4324], ["Si", 0.4872, 0.4803, 0.4244], ["Si", 0.7527, 0.79, 0.4352], ["Si", 0.1277, 0.3808, 0.3832], ["Si", 0.3609, 0.1354, 0.3899], ["Si", 0.1251, 0.8755, 0.3879], ["Si", 0.3784, 0.6196, 0.3818], ["Si", 0.6197, 0.3672, 0.3826], ["Si", 0.8641, 0.1263, 0.3867], ["Si", 0.6193, 0.884, 0.386], ["Si", 0.8557, 0.6346, 0.3874], ["Si", 0.9979, 0.2487, 0.3433], ["Si", 0.2483, 0.0023, 0.3444], ["Si", 0.9957, 0.7515, 0.3438], ["Si", 0.2509, 0.4998, 0.3394], ["Si", 0.4917, 0.2442, 0.342], ["Si", 0.7476, 0.0007, 0.3416], ["Si", 0.5021, 0.7523, 0.3421], ["Si", 0.7472, 0.4984, 0.3426], ["Si", 0.125, 0.125, 0.2988], ["Si", 0.375, 0.375, 0.2988], ["Si", 0.125, 0.625, 0.2988], ["Si", 0.375, 0.875, 0.2988], ["Si", 0.625, 0.125, 0.2988], ["Si", 0.875, 0.375, 0.2988], ["Si", 0.625, 0.625, 0.2988], ["Si", 0.875, 0.875, 0.2988], ["Si", 0.0, 0.0, 0.2561], ["Si", 0.25, 0.25, 0.2561], ["Si", 0.0, 0.5, 0.2561], ["Si", 0.25, 0.75, 0.2561], ["Si", 0.5, 0.0, 0.2561], ["Si", 0.75, 0.25, 0.2561], ["Si", 0.5, 0.5, 0.2561], ["Si", 0.75, 0.75, 0.2561], ["Si", 0.125, 0.375, 0.2134], ["Si", 0.375, 0.125, 0.2134], ["Si", 0.125, 0.875, 0.2134], ["Si", 0.375, 0.625, 0.2134], ["Si", 0.625, 0.375, 0.2134], ["Si", 0.875, 0.125, 0.2134], ["Si", 0.625, 0.875, 0.2134], ["Si", 0.875, 0.625, 0.2134], ["Si", 0.0, 0.25, 0.1708], ["Si", 0.25, 0.0, 0.1708], ["Si", 0.0, 0.75, 0.1708], ["Si", 0.25, 0.5, 0.1708], ["Si", 0.5, 0.25, 0.1708], ["Si", 0.75, 0.0, 0.1708], ["Si", 0.5, 0.75, 0.1708], ["Si", 0.75, 0.5, 0.1708], ["Si", 0.125, 0.125, 0.1281], ["Si", 0.375, 0.375, 0.1281], ["Si", 0.125, 0.625, 0.1281], ["Si", 0.375, 0.875, 0.1281], ["Si", 0.625, 0.125, 0.1281], ["Si", 0.875, 0.375, 0.1281], ["Si", 0.625, 0.625, 0.1281], ["Si", 0.875, 0.875, 0.1281], ["Si", 0.0008, 0.9985, 0.0845], ["Si", 0.2497, 0.2561, 0.0812], ["Si", 0.0041, 0.4937, 0.0852], ["Si", 0.2529, 0.7528, 0.0831], ["Si", 0.4971, 0.0021, 0.085], ["Si", 0.7516, 0.2522, 0.0855], ["Si", 0.4914, 0.5038, 0.0832], ["Si", 0.7497, 0.7547, 0.087], ["Si", 0.1213, 0.3811, 0.0344], ["Si", 0.3805, 0.1279, 0.0397], ["Si", 0.1271, 0.877, 0.0398], ["Si", 0.3742, 0.6336, 0.0351], ["Si", 0.6204, 0.3742, 0.0441], ["Si", 0.8822, 0.1315, 0.0428], ["Si", 0.6288, 0.881, 0.0436], ["Si", 0.8798, 0.6287, 0.0482], ["Si", 0.0213, 0.2185, 0.9917], ["Si", 0.2405, 0.0175, 0.9963], ["Si", 0.0239, 0.7168, 0.0025], ["Si", 0.1936, 0.5652, 0.9962], ["Si", 0.5302, 0.2321, 0.9955], ["Si", 0.7395, 0.0243, 0.0018], ["Si", 0.5438, 0.7363, 0.9961], ["Si", 0.7395, 0.5178, 0.0085], ["O", 0.2018, 0.7989, 0.7918], ["O", 0.4462, 0.677, 0.6297], ["O", 0.5506, 0.8818, 0.691], ["O", 0.7471, 0.6603, 0.5987], ["Dy", 0.3336, 0.0165, 0.5286], ["O", 0.8096, 0.4501, 0.9721], ["N", 0.213, 0.3127, 0.8818], ["O", 0.1224, 0.7239, 0.7123], ["Al", 0.9122, 0.4227, 0.7487], ["O", 0.6115, 0.1171, 0.4457], ["N", 0.3925, 0.1025, 0.8822], ["O", 0.2627, 0.4802, 0.7084], ["O", 0.8067, 0.9639, 0.9613], ["Dy", 0.842, 0.1093, 0.9052], ["Dy", 0.0238, 0.2505, 0.834], ["Dy", 0.4297, 0.2528, 0.6025], ["Dy", 0.5295, 0.0902, 0.7086], ["Dy", 0.5795, 0.5264, 0.6096], ["Dy", 0.4524, 0.9035, 0.624], ["Dy", 0.027, 0.032, 0.5538], ["Dy", 0.6836, 0.1809, 0.5399], ["O", 0.0296, 0.518, 0.8695], ["Dy", 0.4704, 0.9294, 0.902], ["O", 0.0062, 0.0521, 0.4718], ["Dy", 0.9651, 0.2493, 0.4698], ["O", 0.1524, 0.6252, 0.63], ["O", 0.1577, 0.9145, 0.5235], ["N", 0.7363, 0.3999, 0.7557], ["Dy", 0.1949, 0.2492, 0.7535], ["N", 0.8278, 0.2822, 0.8651], ["Dy", 0.9215, 0.7439, 0.7358], ["Dy", 0.1075, 0.4446, 0.6607], ["O", 0.8817, 0.6696, 0.5144], ["Dy", 0.1689, 0.3256, 0.5494], ["O", 0.2504, 0.2949, 0.6573], ["Dy", 0.4654, 0.4306, 0.5171], ["O", 0.9701, 0.7359, 0.9535], ["O", 0.9434, 0.2467, 0.9485], ["O", 0.5201, 0.2651, 0.8275], ["Dy", 0.1043, 0.6889, 0.9019], ["O", 0.0123, 0.0234, 0.6246], ["O", 0.5684, 0.5457, 0.4628], ["Al", 0.8975, 0.3231, 0.5768], ["O", 0.912, 0.8021, 0.8486], ["O", 0.956, 0.4551, 0.4615], ["Dy", 0.948, 0.5948, 0.5764], ["O", 0.8786, 0.8266, 0.6735], ["N", 0.9855, 0.2774, 0.7655], ["N", 0.4438, 0.8589, 0.8344], ["O", 0.638, 0.1268, 0.9832], ["O", 0.8286, 0.4464, 0.5508], ["O", 0.5529, 0.7964, 0.9495], ["O", 0.1273, 0.6037, 0.5411], ["Dy", 0.1935, 0.9219, 0.733], ["Dy", 0.2035, 0.0952, 0.6449], ["N", 0.3324, 0.4267, 0.5693], ["Dy", 0.7633, 0.7776, 0.9257], ["O", 0.8575, 0.0717, 0.8078], ["O", 0.6942, 0.9397, 0.8855], ["O", 0.0208, 0.0778, 0.8771], ["Al", 0.2945, 0.7804, 0.8374], ["Dy", 0.8527, 0.62, 0.8268], ["O", 0.3073, 0.9643, 0.9543], ["N", 0.7467, 0.1367, 0.6939], ["N", 0.5177, 0.3709, 0.6578], ["O", 0.9698, 0.8084, 0.5755], ["Dy", 0.2014, 0.1122, 0.9086], ["Dy", 0.6162, 0.5642, 0.7445], ["O", 0.9738, 0.2348, 0.5376], ["O", 0.9282, 0.4231, 0.6906], ["Dy", 0.7307, 0.3428, 0.6827], ["O", 0.1876, 0.4104, 0.8013], ["Dy", 0.0619, 0.8186, 0.6405], ["N", 0.7158, 0.7326, 0.7755], ["Dy", 0.7071, 0.2459, 0.8058], ["Dy", 0.882, 0.4279, 0.9114], ["O", 0.5854, 0.3532, 0.5632], ["Dy", 0.8072, 0.0479, 0.6327], ["Dy", 0.0545, 0.9366, 0.8265], ["O", 0.6814, 0.7785, 0.4807], ["O", 0.3776, 0.9871, 0.7482], ["Dy", 0.0736, 0.749, 0.5023], ["O", 0.881, 0.8675, 0.4448], ["O", 0.4253, 0.0916, 0.6472], ["O", 0.2052, 0.5743, 0.9455], ["O", 0.4465, 0.953, 0.4699], ["N", 0.384, 0.3884, 0.4497], ["N", 0.1368, 0.1224, 0.9787], ["O", 0.5027, 0.1135, 0.5541], ["Dy", 0.4247, 0.2972, 0.8874], ["O", 0.4809, 0.2946, 0.9538], ["O", 0.6745, 0.5722, 0.6803], ["Dy", 0.6949, 0.7626, 0.6597], ["O", 0.6542, 0.6322, 0.989], ["O", 0.6664, 0.9051, 0.6108], ["O", 0.1091, 0.6324, 0.4378], ["O", 0.7914, 0.2368, 0.6049], ["O", 0.3939, 0.249, 0.7315], ["O", 0.0243, 0.3993, 0.5988], ["Dy", 0.3004, 0.6297, 0.5761], ["Dy", 0.1797, 0.5942, 0.7701], ["N", 0.2242, 0.1431, 0.573], ["O", 0.4987, 0.6107, 0.5433], ["Dy", 0.4125, 0.0869, 0.8123], ["O", 0.8137, 0.0215, 0.5525], ["O", 0.1906, 0.8526, 0.8745], ["N", 0.973, 0.571, 0.7708], ["O", 0.2492, 0.6174, 0.8481], ["O", 0.4228, 0.6637, 0.7416], ["O", 0.9925, 0.9155, 0.7587], ["Dy", 0.7711, 0.8222, 0.5535], ["Al", 0.3759, 0.3568, 0.6896], ["O", 0.403, 0.8432, 0.5551], ["Dy", 0.4788, 0.7562, 0.4965], ["Dy", 0.776, 0.5116, 0.4898], ["Dy", 0.9186, 0.102, 0.7384], ["O", 0.1843, 0.1056, 0.8026], ["O", 0.2889, 0.734, 0.4717], ["Dy", 0.3142, 0.6803, 0.6818], ["Dy", 0.7335, 0.9174, 0.8185], ["Al", 0.1861, 0.4597, 0.855], ["O", 0.6034, 0.0402, 0.7819], ["Dy", 0.5031, 0.8359, 0.7632], ["N", 0.2531, 0.8837, 0.6583], ["N", 0.7559, 0.2893, 0.4785], ["O", 0.784, 0.6053, 0.8918], ["O", 0.181, 0.2693, 0.477], ["O", 0.1162, 0.1005, 0.7103]]}, "structure_after_r2scan": {"lattice_angstrom": [[10.88, 0.0, 0.0], [0.0, 10.88, 0.0], [0.0, 0.0, 31.858]], "sites_fractional": [["Si", 0.9748, 0.9788, 0.4292], ["Si", 0.267, 0.2944, 0.4356], ["Si", 0.0137, 0.5224, 0.4213], ["Si", 0.2362, 0.7143, 0.4251], ["Si", 0.5066, 0.0166, 0.428], ["Si", 0.7092, 0.2285, 0.4327], ["Si", 0.4888, 0.4766, 0.4257], ["Si", 0.7555, 0.7851, 0.4344], ["Si", 0.1293, 0.3791, 0.3836], ["Si", 0.3619, 0.1336, 0.39], ["Si", 0.1264, 0.8738, 0.3879], ["Si", 0.3801, 0.6175, 0.3825], ["Si", 0.6219, 0.3658, 0.383], ["Si", 0.8672, 0.1254, 0.3868], ["Si", 0.6208, 0.88, 0.3854], ["Si", 0.8587, 0.6325, 0.3874], ["Si", 0.9987, 0.2486, 0.3433], ["Si", 0.2489, 0.0017, 0.3442], ["Si", 0.9968, 0.7509, 0.3437], ["Si", 0.2515, 0.4994, 0.3399], ["Si", 0.4923, 0.244, 0.3424], ["Si", 0.7486, 0.0002, 0.3419], ["Si", 0.5013, 0.7508, 0.3419], ["Si", 0.7477, 0.498, 0.3428], ["Si", 0.125, 0.125, 0.2988], ["Si", 0.375, 0.375, 0.2988], ["Si", 0.125, 0.625, 0.2988], ["Si", 0.375, 0.875, 0.2988], ["Si", 0.625, 0.125, 0.2988], ["Si", 0.875, 0.375, 0.2988], ["Si", 0.625, 0.625, 0.2988], ["Si", 0.875, 0.875, 0.2988], ["Si", 0.0, 0.0, 0.2561], ["Si", 0.25, 0.25, 0.2561], ["Si", 0.0, 0.5, 0.2561], ["Si", 0.25, 0.75, 0.2561], ["Si", 0.5, 0.0, 0.2561], ["Si", 0.75, 0.25, 0.2561], ["Si", 0.5, 0.5, 0.2561], ["Si", 0.75, 0.75, 0.2561], ["Si", 0.125, 0.375, 0.2134], ["Si", 0.375, 0.125, 0.2134], ["Si", 0.125, 0.875, 0.2134], ["Si", 0.375, 0.625, 0.2134], ["Si", 0.625, 0.375, 0.2134], ["Si", 0.875, 0.125, 0.2134], ["Si", 0.625, 0.875, 0.2134], ["Si", 0.875, 0.625, 0.2134], ["Si", 0.0, 0.25, 0.1708], ["Si", 0.25, 0.0, 0.1708], ["Si", 0.0, 0.75, 0.1708], ["Si", 0.25, 0.5, 0.1708], ["Si", 0.5, 0.25, 0.1708], ["Si", 0.75, 0.0, 0.1708], ["Si", 0.5, 0.75, 0.1708], ["Si", 0.75, 0.5, 0.1708], ["Si", 0.125, 0.125, 0.1281], ["Si", 0.375, 0.375, 0.1281], ["Si", 0.125, 0.625, 0.1281], ["Si", 0.375, 0.875, 0.1281], ["Si", 0.625, 0.125, 0.1281], ["Si", 0.875, 0.375, 0.1281], ["Si", 0.625, 0.625, 0.1281], ["Si", 0.875, 0.875, 0.1281], ["Si", 0.0033, 0.9974, 0.0845], ["Si", 0.2499, 0.2545, 0.0812], ["Si", 0.0053, 0.492, 0.0853], ["Si", 0.2551, 0.7505, 0.083], ["Si", 0.499, 0.0002, 0.0851], ["Si", 0.7525, 0.2507, 0.0855], ["Si", 0.4923, 0.5012, 0.0832], ["Si", 0.751, 0.7528, 0.0874], ["Si", 0.1209, 0.3777, 0.0341], ["Si", 0.3819, 0.127, 0.0405], ["Si", 0.1278, 0.8745, 0.0401], ["Si", 0.373, 0.6274, 0.0346], ["Si", 0.6211, 0.3717, 0.0442], ["Si", 0.8823, 0.128, 0.0432], ["Si", 0.6293, 0.8765, 0.044], ["Si", 0.8809, 0.6276, 0.0487], ["Si", 0.0218, 0.2115, 0.9916], ["Si", 0.2448, 0.0133, 0.9966], ["Si", 0.0241, 0.7154, 0.0027], ["Si", 0.1885, 0.5634, 0.9955], ["Si", 0.5325, 0.2277, 0.996], ["Si", 0.7408, 0.0189, 0.0021], ["Si", 0.545, 0.7294, 0.9975], ["Si", 0.7439, 0.5134, 0.009], ["O", 0.2063, 0.7854, 0.7921], ["O", 0.4479, 0.6638, 0.6297], ["O", 0.5563, 0.8655, 0.6908], ["O", 0.7561, 0.6537, 0.5988], ["Dy", 0.344, 0.0113, 0.5286], ["O", 0.8159, 0.4449, 0.973], ["N", 0.2262, 0.3013, 0.8832], ["O", 0.1305, 0.7124, 0.7129], ["Al", 0.9166, 0.407, 0.7485], ["O", 0.6134, 0.115, 0.4433], ["N", 0.399, 0.0909, 0.8815], ["O", 0.2679, 0.4643, 0.7099], ["O", 0.8066, 0.9597, 0.9612], ["Dy", 0.8484, 0.0965, 0.9037], ["Dy", 0.0275, 0.2469, 0.8351], ["Dy", 0.4366, 0.2471, 0.604], ["Dy", 0.5352, 0.0702, 0.709], ["Dy", 0.589, 0.5199, 0.6126], ["Dy", 0.4595, 0.8863, 0.6255], ["Dy", 0.0367, 0.0234, 0.5549], ["Dy", 0.6937, 0.1817, 0.5421], ["O", 0.033, 0.4926, 0.8693], ["Dy", 0.4729, 0.9155, 0.9013], ["O", 0.0101, 0.0464, 0.4726], ["Dy", 0.9675, 0.2442, 0.4718], ["O", 0.1578, 0.6119, 0.631], ["O", 0.1686, 0.9066, 0.5249], ["N", 0.7408, 0.3868, 0.7548], ["Dy", 0.1978, 0.2353, 0.7549], ["N", 0.8296, 0.2709, 0.8646], ["Dy", 0.9326, 0.7317, 0.7368], ["Dy", 0.1145, 0.4303, 0.6617], ["O", 0.8887, 0.6617, 0.5152], ["Dy", 0.1752, 0.3136, 0.5499], ["O", 0.261, 0.2838, 0.6563], ["Dy", 0.4762, 0.4179, 0.5189], ["O", 0.9687, 0.7358, 0.9543], ["O", 0.9432, 0.2344, 0.9483], ["O", 0.5297, 0.2472, 0.8261], ["Dy", 0.0854, 0.6792, 0.8983], ["O", 0.0222, 0.0109, 0.6253], ["O", 0.5711, 0.5403, 0.4639], ["Al", 0.907, 0.3153, 0.5786], ["O", 0.9254, 0.782, 0.8453], ["O", 0.9571, 0.4509, 0.4618], ["Dy", 0.9557, 0.5865, 0.5772], ["O", 0.8913, 0.8142, 0.6743], ["N", 0.9863, 0.2615, 0.7669], ["N", 0.4445, 0.8418, 0.8354], ["O", 0.6379, 0.1207, 0.9854], ["O", 0.8395, 0.4371, 0.5513], ["O", 0.5519, 0.7882, 0.9506], ["O", 0.1342, 0.5961, 0.5418], ["Dy", 0.2013, 0.9099, 0.7337], ["Dy", 0.214, 0.0828, 0.6456], ["N", 0.3392, 0.4138, 0.5694], ["Dy", 0.7606, 0.7666, 0.9293], ["O", 0.8649, 0.054, 0.8091], ["O", 0.6993, 0.919, 0.8855], ["O", 0.0285, 0.071, 0.8768], ["Al", 0.2943, 0.7652, 0.8387], ["Dy", 0.8519, 0.6033, 0.8249], ["O", 0.3129, 0.9604, 0.9551], ["N", 0.7525, 0.1205, 0.6947], ["N", 0.5244, 0.3615, 0.6605], ["O", 0.9785, 0.8009, 0.5743], ["Dy", 0.2085, 0.1043, 0.9086], ["Dy", 0.6227, 0.5503, 0.7422], ["O", 0.9778, 0.2255, 0.5387], ["O", 0.9353, 0.4038, 0.6908], ["Dy", 0.7367, 0.3247, 0.683], ["O", 0.1904, 0.3928, 0.803], ["Dy", 0.0717, 0.807, 0.6409], ["N", 0.7238, 0.7149, 0.7752], ["Dy", 0.7164, 0.2289, 0.8043], ["Dy", 0.8821, 0.4159, 0.9114], ["O", 0.5974, 0.3541, 0.5675], ["Dy", 0.8175, 0.0379, 0.6326], ["Dy", 0.0621, 0.928, 0.8262], ["O", 0.6873, 0.7682, 0.4801], ["O", 0.3871, 0.9676, 0.7482], ["Dy", 0.0798, 0.743, 0.5045], ["O", 0.8797, 0.8677, 0.4439], ["O", 0.4351, 0.0772, 0.6458], ["O", 0.1913, 0.5735, 0.9447], ["O", 0.4522, 0.9478, 0.4691], ["N", 0.3857, 0.384, 0.4502], ["N", 0.1401, 0.1181, 0.9799], ["O", 0.5067, 0.1282, 0.5491], ["Dy", 0.437, 0.2833, 0.8865], ["O", 0.4886, 0.2886, 0.9533], ["O", 0.6843, 0.5628, 0.6787], ["Dy", 0.7078, 0.7558, 0.6609], ["O", 0.6595, 0.6284, 0.9889], ["O", 0.6763, 0.8955, 0.6119], ["O", 0.111, 0.6299, 0.4386], ["O", 0.801, 0.2305, 0.6072], ["O", 0.3959, 0.2281, 0.7312], ["O", 0.0352, 0.3901, 0.5993], ["Dy", 0.307, 0.6124, 0.577], ["Dy", 0.1864, 0.5788, 0.7715], ["N", 0.2284, 0.1325, 0.5736], ["O", 0.4973, 0.6009, 0.5434], ["Dy", 0.4193, 0.0741, 0.8114], ["O", 0.8195, 0.0159, 0.5549], ["O", 0.1898, 0.8379, 0.8751], ["N", 0.9805, 0.5547, 0.7706], ["O", 0.2483, 0.6032, 0.8477], ["O", 0.4286, 0.6483, 0.7419], ["O", 0.001, 0.9039, 0.7589], ["Dy", 0.7786, 0.8157, 0.5544], ["Al", 0.3817, 0.3418, 0.6913], ["O", 0.4251, 0.845, 0.5548], ["Dy", 0.4841, 0.7482, 0.4966], ["Dy", 0.7793, 0.5072, 0.4917], ["Dy", 0.9257, 0.0866, 0.7384], ["O", 0.1939, 0.089, 0.8017], ["O", 0.2927, 0.7314, 0.4718], ["Dy", 0.3194, 0.6657, 0.6832], ["Dy", 0.743, 0.8996, 0.8188], ["Al", 0.193, 0.4469, 0.8564], ["O", 0.6101, 0.0191, 0.7824], ["Dy", 0.5085, 0.8176, 0.7664], ["N", 0.2614, 0.872, 0.6591], ["N", 0.7566, 0.2854, 0.4792], ["O", 0.7978, 0.5985, 0.8928], ["O", 0.1828, 0.2629, 0.4773], ["O", 0.1224, 0.0895, 0.7104]]}, "definitions": "The barrier for holes is the channel's valence edge less the insulator's, and that for electrons is the insulator's conduction edge less the channel's. By our own rule, the glass's valence edge passes over one filled level for every 20 anions, which in oxides usually puts it 0.2 to 0.7 eV under the highest, and with nitrogen can put it further. Its conduction edge passes over up to as many empty levels that are spread over fewer than ten atoms.", "run_times": ["r²SCAN and HSE06 on the channel's crystal in our DFT code (8 atoms): 26 s on 16 vCPUs (Intel Xeon).", "melt, quench and vibrations of the glass with PET-MAD, 6 runs (97 atoms): 771 to 2,212 s each on 4 vCPUs (AMD EPYC, Intel Xeon).", "r²SCAN relaxation of the glass in our DFT code, 6 runs (97 atoms): 201 to 434 s each on 16 vCPUs (Intel Xeon).", "levels of the glass in our DFT code, once with HSE06 and twice with dielectric-dependent PBE0, 6 runs (97 atoms): 341 to 575 s each on 16 vCPUs (AMD EPYC, Intel Xeon).", "melt and quench of the insulator on the channel with PET-MAD, 10 runs (216 atoms): 539 to 1,076 s each on 16 vCPUs (AMD EPYC, Intel Xeon).", "r²SCAN relaxation of the stack in our DFT code, 10 runs (216 atoms): 137 to 373 s each on 16 vCPUs (AMD EPYC, Intel Xeon)."]}